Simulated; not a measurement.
{"formula": "Na2AgAs", "space_group": "Cmcm", "property": "band gap under pressure", "method": {"name": "r²SCAN, from cells of slightly less and more volume with the shape and atoms relaxed, at 0 K", "program": "dft", "known_error": "In our tests of r²SCAN on nine mostly stiff crystals without moments, the gap's dE/d ln V was on average 1.0 eV from the measured one and its dE/dP 7 meV per GPa, though a soft crystal's error per GPa can be many times that."}, "notes": ["The remaining notes are on the crystal's structure and ground state.", "A measured crystal that otherwise matches it is reported with a distortion to a lower symmetry, which the calculated one lacks."], "caution": "Some of these results are doubtful; see the notes after them.", "structure": {"cell": {"a": 8.776, "b": 7.395, "c": 5.595}, "sites": [["Na", "8g", 0.1765, 0.355, 0.25], ["Ag", "4a", 0, 0, 0], ["As", "4c", 0, 0.7135, 0.25]], "relaxed_in": "r²SCAN", "starting_structure": "a measured one from the Crystallography Open Database"}, "values": {"gap_slope_with_pressure_meV_per_GPa": -12.1, "gap_slope_with_log_volume_eV": 0.38, "least_direct_gap_slope_with_log_volume_eV": -0.03, "hydrostatic_bulk_modulus_GPa": 31.7}, "ground_state": {"method": "r²SCAN", "program": "dft", "energy_above_hull_meV_per_atom": 0, "band_gap_eV": 1.03, "magnetic_order": "none"}, "notes_on_the_results": {"notes": ["With 2% less and more volume (steps of 0.02 in ln V), and the shape and atoms relaxed, the pressure changes by +0.66 and −0.61 GPa, which is a bulk modulus of 31.7 GPa. Each 1% of volume changes a by 0.43%, b by 0.27% and c by 0.30%.", "The r²SCAN gap changes by −9 meV when squeezed and by +7 meV when stretched, so dE/d ln V is 0.38 eV and dE/dP is −12.1 meV per GPa.", "The least direct gap changes by +1 meV when squeezed and by 0 meV when stretched, so its dE/d ln V is −0.03 eV and its dE/dP is 0.9 meV per GPa.", "A slope of under 1 eV in the volume is within the method's error, so even its sign is unsure.", "The remaining notes are on the crystal's structure and ground state.", "The crystal's relaxation began in space group C222_1 with 8 atoms in the primitive cell, and ended within 0.03 Å of the higher symmetry of space group Cmcm.", "At its size, the gap in r²SCAN is typically 20 to 40% too narrow, by our tests, and can be under half the real one."]}, "run_times": {"this_property": ["r²SCAN relaxation in a fixed cell, 6 runs (8 atoms, 200 k-points): from 8 s (1 step) to 13 s (3 steps) on 16 vCPUs (AMD EPYC), summing to 61 s.", "r²SCAN single point with band energies, 3 runs (8 atoms, 48 k-points, bands at 36 k-points): 12 to 14 s each on 4 vCPUs (AMD EPYC), summing to 39 s.", "Together these used 19 vCPU-minutes."]}}